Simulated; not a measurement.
{"formula": "CaGa4Al2", "space_group": "Cmcm", "property": "electric field gradients and quadrupole couplings", "method": {"name": "r²SCAN", "program": "dft", "known_error": "In our tests on 74 crystals, 83 quadrupole couplings of various elements lay typically 10% from the measured ones, and within 25% four times in five, though small ones can be far off."}, "notes": ["The gradients are for atoms at rest. Vzz is the tensor's principal value of largest size. A coupling is the size of eQVzz/h, for the isotope's tabulated quadrupole moment Q (Stone, IAEA, INDC(NDS)-0833, 2021). A site's number counts its element's sites in the structure's order."], "caution": "Some of these results are doubtful; see the notes after them.", "structure": {"cell": {"a": 15.575, "b": 5.919, "c": 6.028}, "sites": [["Ca", "4c", 0, 0.2455, 0.25], ["Ga", "8e", 0.1662, 0, 0], ["Ga", "8g", 0.0785, 0.744, 0.25], ["Al", "8e", 0.3257, 0, 0]], "relaxed_in": "r²SCAN", "starting_structure": "a calculated one from the Alexandria database"}, "values": {"sites": {"Ca": {"Vzz_1e21_V_per_m2": 0.35, "asymmetry": 0.12, "isotope": "43Ca", "quadrupole_coupling_size_MHz": 0.344, "highest_NQR_line_MHz": 0.074}, "Ga1": {"Vzz_1e21_V_per_m2": -8.33, "asymmetry": 0.72, "isotope": "69Ga", "quadrupole_coupling_size_MHz": 34.4, "highest_NQR_line_MHz": 18.7}, "Ga2": {"Vzz_1e21_V_per_m2": -1.16, "asymmetry": 0.02, "isotope": "69Ga", "quadrupole_coupling_size_MHz": 4.81, "highest_NQR_line_MHz": 2.41}, "Al": {"Vzz_1e21_V_per_m2": -2.67, "asymmetry": 0.74, "Vzz_axis": "along a (towards a neighbouring Ga)", "isotope": "27Al", "quadrupole_coupling_size_MHz": 9.46, "highest_NQR_line_MHz": 2.61}}}, "ground_state": {"method": "r²SCAN", "program": "dft", "energy_above_hull_meV_per_atom": 44, "magnetic_order": "none"}, "notes_on_the_results": {"notes": ["By Löwdin's projections, Al's p orbital along the axis of Vzz holds 0.74 electrons, and the two across it 0.60 each on average. These counts move charge from anions to cations, so they compare only between sites with like neighbours, and to about 0.03 electron. In our tests an imbalance of under 0.2 electron followed the gradient poorly.", "At Ca, Ga1 and Ga2, a coarser mesh of k-points may change the gradient by up to a quarter, or by 0.04 × 10²¹ V/m² where it is small.", "The remaining notes are on the crystal's structure and ground state.", "The crystal's relaxation began in space group C2/c with 14 atoms in the primitive cell, and ended within 0.03 Å of the higher symmetry of space group Cmcm."]}, "run_times": {"this_property": ["r²SCAN single point with electric field gradients, 2 runs (14 atoms): 9 s (672 k-points) and 12 s (320 k-points) on 16 vCPUs (AMD EPYC).", "r²SCAN single point (14 atoms, 320 k-points): 15 s on 16 vCPUs (AMD EPYC).", "Together these used 9.6 vCPU-minutes."]}}